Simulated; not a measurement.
{"material": "amorphous SiO₂/largely crystalline HfO₂ with an oxide layer of 75% Sr and 25% La", "family": "dipole layers between amorphous silica and largely crystalline hafnia", "design": {"dopant": "La", "codopant": "Sr", "share": 75}, "added_cations_1e14_per_cm2": {"La": 1.81, "Sr": 5.44}, "method": "Learned potentials made this structure. NEP89 quenched the two films, and PET-MAD relaxed them, and then, with every mass set to 25 u, melted the middle of the stack at 5000 K, held it at 3200 K for 4.5 ps, cooled it to 1400 K in 9 ps and then to 100 K, and relaxed it. r²SCAN at 500 eV (PAW, Γ point, dipole correction) then relaxed it for up to 12 steps, towards 0.12 eV/Å. Atoms tagged 0 stayed where the potentials put them, and those tagged 2 moved as one body. The undoped stacks' and crystalline oxides' values were calculated beforehand in the DFT code, with the same PAW files. A threshold shift is the vacuum step of a blank, which is the same stack with a layer of HfO₂, less this stack's.", "check_against_measurements": "This method missed its check: for six elements, differences between mean shifts were 0.32 V off, where 0.25 was allowed and predicting no change gives 0.44. That supports a large change's direction, and not its size. The other quantities are unchecked. Measured with Sr alone, in other stacks: the most negative of five caps of unknown dose (Kirsch et al., Applied Physics Letters, 2008), whose shifts were 0.25 to 0.6 V in size (Sivasubramani et al., VLSI Symposium 2007).", "limits": "There is no silicon channel, gate metal or fixed charge, and the layer was put at the interface by hand. The potentials have no explicit long-range electrostatics. PET-MAD's energies favour large dipoles more than r²SCAN's do, so it probably exaggerates differences between layers. The slab's free faces can set its gap. The melt's height is fixed by an assumed volume for each oxide, which the added thickness mostly repeats.", "note": "This is one small glass. Its step scatters from glass to glass by 0.6 to 1.2 V, depending on the layer, so only the mean of many is a prediction. A state's shares are as the DFT code divides it among the atoms, and another division would give other shares.", "zero_of_the_shifts": "The blank only adds HfO₂ to HfO₂, which should shift nothing, yet its vacuum step lies 0.26 ± 0.05 V from that of the stack with no layer, for an unknown cause. So the zero of these shifts is unsure by about that much, and those from the blank were mostly more negative than the measured ones.", "threshold_shift_of_all_cells_V": {"mean": -1.017, "standard_error": 0.077, "cells": 128, "mean_from_the_stack_with_no_layer": -0.752}, "r2SCAN": {"vacuum_step_hafnia_less_silica_eV": -0.772, "slab_gap_eV": 4.082, "highest_filled_state_shares": {"O": 0.93, "Si": 0.01, "Hf": 0.03, "Sr": 0.01, "La": 0.02}, "lowest_empty_state_shares": {"O": 0.41, "Si": 0.0, "Hf": 0.59, "Sr": 0.0, "La": 0.0}, "threshold_shift_V": -0.747, "largest_force_left_eV_per_angstrom": 1.033, "dopants": {"La": {"effective_coordination_number": 5.9, "oxygen_bond_angstrom": 2.466, "share_of_its_oxygens_on_Si": 0.45, "share_of_its_oxygens_on_Hf": 0.55}, "Sr": {"effective_coordination_number": 5.72, "oxygen_bond_angstrom": 2.553, "share_of_its_oxygens_on_Si": 0.55, "share_of_its_oxygens_on_Hf": 0.55}}, "Si_O_Si_bridges": 42, "oxygens_on_one_Si": 12, "O_O_bonds": 0}, "structure_from_the_learned_potentials": {"cell_angstrom": [10.5, 10.5, 29.0], "elements": "O Si O Si O O O Si O O Si Si O O Si Si O Si O Si O O O O O O Si O O Si Si O Si O O O O O O O O O Si O Si Si Si Si O O O O O O O O Si Si O O O O Si Si O O Si O O O O Si O O Hf O Hf O O O O O O O Hf Hf O Hf O O O O O O O O O O O Hf O Hf O O O Hf Hf O Hf O Hf O O O O Hf O O O O O Hf Hf Hf O Hf O Hf O O O O O Hf Hf O Hf Hf Hf O Hf O Hf O Sr Sr O Sr O O La Sr Sr Sr O O O La O O O", "tags": "10011010111001110001011000111001110010000001100101111000100010110011111012112111111111122212211122222221211122212221212122211111222121122221112211111111111111111", "positions_angstrom": [[6.355, 0.962, 11.747], [8.084, 5.656, 6.454], [2.458, 1.23, 7.65], [0.547, 1.423, 11.892], [4.118, 6.472, 9.879], [4.621, 7.228, 5.359], [2.614, 2.808, 9.67], [8.967, 0.831, 7.038], [4.322, 9.805, 11.852], [6.693, 8.966, 10.944], [2.941, 3.238, 11.214], [7.81, 8.662, 6.655], [7.625, 8.585, 8.288], [8.223, 6.995, 10.258], [3.066, 6.367, 11.201], [7.85, 8.542, 9.907], [8.011, 5.58, 8.082], [2.859, 3.557, 5.621], [8.404, 7.239, 6.127], [9.307, 4.574, 14.641], [5.014, 1.647, 7.096], [0.153, 5.456, 14.68], [9.705, 2.367, 11.653], [6.356, 9.006, 6.023], [0.539, 3.223, 7.818], [4.599, 8.04, 7.822], [5.986, 2.357, 11.043], [9.166, 4.594, 10.34], [7.296, 8.212, 15.754], [5.016, 5.669, 5.773], [3.93, 6.607, 8.248], [3.362, 6.897, 12.656], [1.22, 7.364, 9.076], [2.637, 4.805, 11.296], [9.648, 1.973, 6.089], [4.716, 5.544, 7.351], [0.812, 0.525, 10.502], [10.43, 6.488, 8.806], [6.643, 5.344, 5.689], [5.637, 10.237, 8.612], [2.336, 6.854, 8.006], [2.965, 3.714, 7.232], [6.07, 1.26, 8.244], [7.132, 3.379, 11.599], [5.907, 9.906, 12.04], [10.417, 3.417, 6.3], [4.815, 8.59, 6.293], [5.87, 0.895, 16.562], [9.85, 0.458, 8.332], [9.198, 9.392, 10.282], [8.959, 9.494, 14.308], [1.866, 2.383, 12.035], [1.799, 7.248, 10.582], [3.967, 4.629, 5.026], [7.546, 1.38, 7.596], [0.984, 8.976, 8.898], [7.448, 9.528, 14.796], [3.644, 0.997, 6.508], [3.87, 9.921, 6.078], [9.304, 4.615, 6.069], [4.518, 2.9, 11.528], [1.226, 3.705, 5.317], [8.974, 5.883, 9.366], [8.76, 3.692, 11.644], [8.76, 9.914, 6.25], [3.258, 1.998, 5.261], [10.427, 10.089, 9.523], [6.36, 9.56, 13.573], [5.999, 2.352, 9.444], [8.846, 4.477, 13.049], [0.54, 0.454, 13.124], [2.073, 2.758, 8.184], [1.725, 7.906, 15.28], [3.257, 9.057, 22.152], [1.516, 3.47, 18.222], [0.184, 4.766, 18.755], [1.505, 7.943, 22.438], [4.466, 3.963, 16.513], [9.958, 9.507, 16.991], [2.984, 4.86, 18.712], [0.034, 2.011, 18.051], [8.405, 5.078, 19.995], [6.549, 4.99, 17.919], [3.419, 3.604, 14.057], [3.232, 1.187, 19.886], [3.349, 6.546, 19.778], [5.07, 2.529, 20.221], [10.256, 0.03, 23.541], [8.504, 4.128, 23.967], [5.003, 4.127, 23.974], [6.686, 7.543, 18.199], [8.507, 1.322, 23.916], [1.507, 9.382, 23.964], [5.061, 7.75, 20.36], [9.138, 3.178, 15.389], [1.457, 7.211, 20.203], [10.254, 9.058, 22.151], [8.504, 9.38, 23.966], [5.005, 6.57, 23.917], [3.256, 5.277, 23.543], [10.252, 1.28, 21.956], [3.257, 0.027, 23.543], [1.502, 6.572, 23.91], [8.457, 2.086, 20.112], [1.501, 1.323, 23.913], [10.446, 1.1, 19.82], [10.05, 6.317, 19.784], [9.578, 9.912, 19.731], [6.755, 0.028, 23.543], [3.258, 3.808, 22.152], [8.503, 2.692, 22.441], [7.059, 10.065, 18.757], [6.751, 3.809, 22.153], [3.257, 1.281, 21.961], [5.006, 9.379, 23.97], [3.21, 2.464, 15.648], [6.75, 6.531, 21.961], [1.715, 3.691, 16.292], [6.753, 9.059, 22.151], [1.578, 2.524, 20.304], [10.255, 6.53, 21.956], [8.504, 7.943, 22.44], [6.754, 5.277, 23.545], [6.605, 6.408, 16.356], [6.268, 1.961, 17.837], [8.687, 8.87, 18.395], [7.237, 0.3, 15.85], [5.248, 8.949, 18.663], [1.508, 4.13, 23.966], [3.256, 6.531, 21.959], [5.008, 1.322, 23.919], [4.842, 10.467, 19.944], [8.506, 6.569, 23.911], [4.826, 3.836, 18.416], [6.815, 6.201, 19.833], [10.256, 3.806, 22.151], [5.005, 7.941, 22.442], [1.507, 2.692, 22.439], [10.256, 5.278, 23.54], [9.532, 7.058, 17.957], [6.647, 1.201, 19.824], [1.741, 0.018, 19.468], [5.004, 2.691, 22.443], [6.754, 1.283, 21.959], [3.6, 9.776, 9.574], [10.161, 0.979, 15.396], [5.044, 5.243, 19.971], [2.582, 9.576, 13.632], [5.159, 6.138, 15.163], [3.299, 2.214, 18.135], [9.95, 7.64, 15.47], [5.824, 3.825, 14.231], [2.021, 9.455, 17.239], [8.612, 3.623, 17.911], [2.226, 0.723, 15.512], [3.626, 7.81, 18.219], [8.119, 5.526, 15.377], [2.735, 5.723, 14.837], [4.875, 10.2, 17.077], [5.149, 1.699, 15.37], [8.424, 7.666, 20.282]]}, "structure_after_r2SCAN": {"cell_angstrom": [10.5, 10.5, 29.0], "elements": "O Si O Si O O O Si O O Si Si O O Si Si O Si O Si O O O O O O Si O O Si Si O Si O O O O O O O O O Si O Si Si Si Si O O O O O O O O Si Si O O O O Si Si O O Si O O O O Si O O Hf O Hf O O O O O O O Hf Hf O Hf O O O O O O O O O O O Hf O Hf O O O Hf Hf O Hf O Hf O O O O Hf O O O O O Hf Hf Hf O Hf O Hf O O O O O Hf Hf O Hf Hf Hf O Hf O Hf O Sr Sr O Sr O O La Sr Sr Sr O O O La O O O", "tags": "10011010111001110001011000111001110010000001100101111000100010110011111012112111111111122212211122222221211122212221212122211111222121122221112211111111111111111", "positions_angstrom": [[6.369, 1.011, 11.452], [8.084, 5.656, 6.454], [2.458, 1.23, 7.65], [0.68, 1.322, 11.839], [4.175, 6.389, 9.826], [4.621, 7.228, 5.359], [2.64, 2.743, 9.683], [8.967, 0.831, 7.038], [4.261, 9.918, 11.527], [6.734, 8.919, 10.974], [2.974, 3.316, 11.269], [7.81, 8.662, 6.655], [7.625, 8.585, 8.288], [8.242, 6.922, 10.262], [3.083, 6.293, 11.069], [7.859, 8.476, 9.905], [8.011, 5.58, 8.082], [2.859, 3.557, 5.621], [8.404, 7.239, 6.127], [9.332, 5.352, 14.174], [5.014, 1.647, 7.096], [0.127, 6.324, 14.173], [9.88, 2.369, 11.75], [6.356, 9.006, 6.023], [0.539, 3.223, 7.818], [4.599, 8.04, 7.822], [6.065, 2.485, 10.92], [9.267, 4.423, 10.08], [7.619, 9.037, 15.345], [5.016, 5.669, 5.773], [3.93, 6.607, 8.248], [3.684, 6.656, 12.471], [1.225, 7.362, 9.078], [2.418, 4.816, 10.976], [9.648, 1.973, 6.089], [4.716, 5.544, 7.351], [0.827, 0.506, 10.422], [10.43, 6.488, 8.806], [6.643, 5.344, 5.689], [5.637, 10.237, 8.612], [2.336, 6.854, 8.006], [2.965, 3.714, 7.232], [6.07, 1.26, 8.244], [7.29, 3.4, 11.52], [5.826, 10.018, 11.797], [10.417, 3.417, 6.3], [4.815, 8.59, 6.293], [5.853, 1.69, 15.904], [9.85, 0.458, 8.332], [9.23, 9.306, 10.278], [8.57, 10.448, 13.274], [2.047, 2.201, 12.015], [1.863, 7.304, 10.569], [3.967, 4.629, 5.026], [7.546, 1.38, 7.596], [0.984, 8.976, 8.898], [7.349, 10.284, 14.279], [3.644, 0.997, 6.508], [3.87, 9.921, 6.078], [9.304, 4.615, 6.069], [4.639, 3.142, 11.419], [1.226, 3.705, 5.317], [9.004, 5.833, 9.331], [8.928, 3.694, 11.498], [8.76, 9.914, 6.25], [3.258, 1.998, 5.261], [10.41, 10.06, 9.499], [5.945, 9.946, 13.457], [6.022, 2.476, 9.324], [9.15, 4.795, 12.618], [0.766, 0.273, 13.028], [2.073, 2.758, 8.184], [1.824, 8.583, 14.776], [3.233, 9.774, 21.471], [1.456, 4.208, 17.672], [0.164, 5.514, 18.206], [1.481, 8.66, 21.756], [4.365, 4.77, 15.791], [9.856, 10.186, 15.857], [2.949, 5.648, 17.984], [0.03, 2.693, 17.457], [8.384, 5.86, 19.366], [6.57, 5.713, 17.213], [3.158, 4.07, 13.378], [3.247, 1.963, 19.215], [3.338, 7.292, 19.103], [5.058, 3.279, 19.551], [10.232, 0.746, 22.859], [8.48, 4.844, 23.285], [4.979, 4.844, 23.293], [6.653, 8.281, 17.518], [8.483, 2.038, 23.234], [1.484, 10.098, 23.283], [5.05, 8.492, 19.678], [9.207, 4.09, 15.148], [1.441, 8.012, 19.496], [10.231, 9.774, 21.47], [8.48, 10.096, 23.285], [4.981, 7.287, 23.236], [3.233, 5.994, 22.861], [10.228, 1.997, 21.275], [3.233, 0.743, 22.862], [1.478, 7.288, 23.228], [8.457, 2.698, 19.46], [1.477, 2.039, 23.232], [10.43, 1.7, 19.161], [10.011, 7.151, 19.116], [9.845, 10.501, 18.467], [6.732, 0.744, 22.862], [3.234, 4.524, 21.47], [8.48, 3.408, 21.759], [7.087, 10.76, 18.144], [6.727, 4.525, 21.472], [3.233, 1.997, 21.279], [4.982, 10.095, 23.289], [3.132, 3.124, 15.118], [6.726, 7.248, 21.28], [1.631, 4.363, 15.72], [6.729, 9.776, 21.469], [1.562, 3.25, 19.632], [10.231, 7.246, 21.275], [8.48, 8.659, 21.759], [6.73, 5.993, 22.863], [6.71, 7.15, 15.73], [6.212, 2.721, 17.184], [8.584, 9.533, 17.283], [7.251, 1.11, 15.264], [5.212, 9.692, 17.967], [1.484, 4.846, 23.285], [3.232, 7.247, 21.278], [4.985, 2.038, 23.238], [4.821, 11.205, 19.231], [8.483, 7.285, 23.229], [4.812, 4.614, 17.71], [6.808, 6.982, 19.184], [10.232, 4.522, 21.47], [4.981, 8.657, 21.76], [1.483, 3.408, 21.758], [10.232, 5.994, 22.858], [9.571, 7.811, 17.264], [6.615, 1.892, 19.148], [1.79, 0.734, 18.965], [4.98, 3.407, 21.762], [6.73, 1.999, 21.278], [3.425, 9.929, 9.404], [10.203, 1.878, 14.889], [5.027, 5.994, 19.254], [3.303, 10.291, 13.857], [5.114, 7.113, 14.783], [3.316, 3.022, 17.492], [10.13, 8.746, 14.024], [5.459, 4.846, 13.434], [1.492, 9.828, 16.999], [8.594, 4.315, 17.462], [2.159, 1.421, 15.294], [3.577, 8.562, 17.565], [7.994, 6.322, 14.427], [2.635, 6.398, 14.698], [4.948, 10.906, 16.343], [5.094, 2.453, 14.713], [8.379, 8.444, 19.601]]}, "run_times": ["melt and quench of 2 cells with the learned potential PET-MAD, 64 runs (161 atoms): 2,054 to 5,359 s each on 4 vCPUs (AMD EPYC, Intel Xeon).", "r²SCAN relaxation, 128 runs (161 atoms): 134 to 1,491 s each on 16 vCPUs (AMD EPYC, Intel Xeon).", "HSE06 single point, 4 runs (161 atoms): 350 to 534 s each on 16 vCPUs (AMD EPYC)."]}